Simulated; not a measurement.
{"formula": "SrYbF5", "space_group": "C2/c", "property": "effective masses", "method": {"name": "r²SCAN without spin–orbit coupling or phonons, as the bare bands' conductivity masses, averaged over each edge's carriers at 300 K", "program": "The DFT code and BoltzTraP2 26.3.1"}, "notes": ["A carrier's mass is the harmonic mean over directions.", "The distance to the next band is the least at one k-point, among the states within 0.1 eV of the edge.", "A density-of-states mass is that of one band with both spins which would hold as many carriers.", "Spin–orbit coupling on its heavy atoms can change the masses markedly.", "The moments are held in their order, which a real crystal may have lost at 300 K. Another order, even of nearly the same energy, can halve or double a heavy mass.", "Values are capped at 50 mₑ. A heavier mass is only rough, and the interpolation's noise can make it far too light.", "Coordinates of k are in the reciprocal axes of the conventional cell.", "The remaining notes are on the crystal's structure and ground state.", "r²SCAN binds trivalent Yb too weakly, by about 0.6 eV for each Yb atom beyond its usual error, and divalent YbCl₂ by 0.4, in our tests against measurement. It also puts Yb's filled 4f levels too high, which narrows the gap of a compound of divalent Yb or closes it.", "Beside the open 4f shell of trivalent Ce, Eu or Yb, the gap in r²SCAN usually opens at the 4f levels, and was 4 to 8 times too narrow in our tests on five oxides.", "With spin–orbit coupling a gap in r²SCAN is usually too narrow, so it needn't be nearer the real one than the gap without.", "r²SCAN can choose the wrong magnetic order, or give one to a crystal that really has none."], "caution": "Some of these results are doubtful; see the notes after them.", "structure": {"cell": {"a": 4.265, "b": 15.532, "c": 5.627, "beta": 93.24}, "sites": [["Sr", "4e", 0, 0.1756, 0.25], ["Yb", "4e", 0, 0.4245, 0.25], ["F", "4e", 0, 0.8784, 0.25], ["F", "8f", 0.01, 0.3116, 0.0032], ["F", "8f", 0.2327, 0.4623, 0.6015]], "relaxed_in": "r²SCAN", "starting_structure": "a guess, made by putting other elements into another crystal's structure, and relaxing or resizing it with learned potentials"}, "values": {"electron_mass_mₑ": "over 50", "electron_masses_by_direction_mₑ": {"at 7° from [101]": "over 50", "at 9° from [10−1]": "over 50", "along b": "over 50"}, "electron_density_of_states_mass_mₑ": 40, "effective_density_of_conduction_states_at_300_K_per_cm3": 6.4e+21, "conduction_bottom_at": "zone-boundary point k = (0, 1, 0.5)", "distance_to_the_next_conduction_band_of_its_spin_eV": 0.0, "distance_to_the_conduction_bottom_of_the_other_spin_eV": "over 5", "hole_mass_mₑ": "over 50", "hole_masses_by_direction_mₑ": {"at 4° from [10−1]": 46, "at 12° from [101]": "over 50", "along b": "over 50"}, "hole_density_of_states_mass_mₑ": 31, "effective_density_of_valence_states_at_300_K_per_cm3": 4.4e+21, "valence_top_at": "Γ", "distance_to_the_next_valence_band_of_its_spin_eV": 0.0, "distance_to_the_valence_top_of_the_other_spin_eV": 1.0}, "ground_state": {"method": "r²SCAN", "program": "dft", "energy_above_hull_meV_per_atom": 0, "magnetic_order": "ferromagnetic", "kind_of_order_is_decided_in_this_method": false}, "notes_on_the_results": {"notes": ["The conduction band comes within 0.02 eV of its bottom at the zone-boundary point k = (0, 1, 0) too.", "Electrons, whose edge lies at the zone-boundary point k = (0, 1, 0.5): 190 mₑ at 7° from [101], 380 at 9° from [10−1] and 1200 along b, with a harmonic mean of 350. Their band comes within 0.02 eV of that edge at the zone-boundary point k = (0, 1, 0), where the gap counts as direct. Their density-of-states mass, that of one band with both spins which would hold as many carriers as all their valleys do, is 40.4 mₑ. Two bands of one spin meet at the edge, to within 5 meV. The other spin's edge lies about 5.38 eV higher.", "The valence band comes within 0.02 eV of its top at the zone-boundary point k = (0, 1, 0) too.", "Holes, whose edge lies at Γ: 46.4 mₑ at 4° from [10−1], 190 at 12° from [101] and 1500 along b, with a harmonic mean of 110. Their band comes within 0.02 eV of that edge at the zone-boundary point k = (0, 1, 0), where the gap counts as direct. Their density-of-states mass, that of one band with both spins which would hold as many carriers as all their valleys do, is 31.2 mₑ. At the edge's own wavevector, the next band of its spin lies 0.06 eV lower. Among the states within 0.1 eV of the edge, that vertical distance falls to zero. The other spin's edge lies about 1.00 eV lower.", "HSE06 puts the conduction bottom at Γ, so the electrons' masses may differ from these.", "The gap of these bands, 1.21 eV, is well under HSE06's, 6.58, so their edges may be other states than the real ones, or have other shapes.", "The remaining notes are on the crystal's structure and ground state.", "The magnetic order is undecided, since the lowest states are too close to rank with confidence."], "on_the_method": {"known_error": "We have no test on magnets or on bands as narrow as its electrons' and holes', whose masses depend strongly on the functional, and whose real carriers often hop as small polarons."}}, "run_times": {"this_property": ["r²SCAN single point with band energies, 5 runs (14 atoms, 216 k-points, spin-polarised): from 11 s (bands at 1 k-point) to 43 s (bands at 94 k-points) on 16 vCPUs, summing to 2.6 min.", "BoltzTraP2, band interpolation and Boltzmann transport (14 atoms, 8 bands, 110 irreducible k-points): 6 s on 4 vCPUs (AMD EPYC).", "Together these used 42 vCPU-minutes."]}}